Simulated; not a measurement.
{"material": "amorphous Si₈₁K₁₃Ti₆ oxide", "family": "silicate glasses and oxynitrides", "design": {"base": "Si", "second": "Ti", "second_percent": 6, "third": "K", "third_percent": 13, "fourth": null, "fourth_percent": 0, "nitrogen": 0}, "nominal_atomic_percent": {"K": 4.63, "O": 64.35, "Si": 28.88, "Ti": 2.14}, "method": "One cell of this glass, which learned potentials quenched from the melt and DFT then relaxed. One cell's values scatter about the glass's. Springs kept the hot anions from pairing. So fast a quench leaves more disorder than a real glass has, and the composition may really crystallise or unmix. VASP then calculated the cells in r²SCAN+rVV10 at one k-point, without spin. A cell counts as relaxed if no force is over 0.15 eV/Å. A learned potential proposes how the ions follow a strain or a field, and directions in which it slides are pinned. That can leave one cell's modulus a fifth too high. The moduli are Voigt's averages, an upper bound. Neighbours are counted within 1.32 times the cation's usual distance to its three nearest anions, and their means are over the cations. The mean bond length averages each kind of bond's median. The formation energy is from the elements' crystals and molecules, whose runs had their own cutoff and k-meshes, with no correction. The electrons' responses are plain r²SCAN's. The spectrum is of independent electrons on a finer mesh, with the empty bands raised by HSE06's shift. Tauc's line is fitted where α is 30,000 to 200,000 per cm, and no gap is given where it ends well below the cells' lowest transitions. The index is at 633 nm, from ε∞ in a finite field, with that spectrum's dispersion.", "check_against_measurements": {"summary": "Against measurements on dense films and bulk glasses of oxides and oxynitrides, this method's mean error, and its root-mean-square error in a change, were: density 1% low and 5% (45 cases); Young's modulus 18% low and 21% (29 cases); index 1% high and 3% (34 cases); dielectric constant κ 3% low and 37% (76 cases); Tauc gap 13% low and 23% (31 cases, and 1 with no value). Over amorphous materials of all sorts, they were 1% high and 2% for 50 bond lengths, and 1% high and 13% for 53 coordination numbers. No formation energy or thermal conductivity was compared.", "properties": {"density": {"bar": "met", "least_change_taken_as_resolved": "12%"}, "Young's modulus": {"bar": "missed, with an error in a change of 21% (23% among films), against a bar of 11% and 64% for predicting no change", "least_change_taken_as_resolved": "26%"}, "refractive index": {"bar": "missed, with an error in a change of 4.1% among films, against a bar of 3.5% and 19% for predicting no change", "least_change_taken_as_resolved": "7%"}, "dielectric constant κ": {"bar": "missed, with an error in a change of 37% (45% among films), against a bar of 15% and 90% for predicting no change", "least_change_taken_as_resolved": "57%"}, "Tauc gap": {"bar": "missed, with an error in a change of 23%, against a bar of 9% and 39% for predicting no change", "least_change_taken_as_resolved": "26%"}, "mean bond length": {"bar": "missed, with an error in a change of 2.7% among films, against a bar of 2% and 22% for predicting no change", "least_change_taken_as_resolved": "4%"}, "mean coordination number": {"bar": "missed, with an error in a change of 13% (15% among films), against a bar of 10% and 69% for predicting no change", "least_change_taken_as_resolved": "17%"}}}, "atoms_in_the_cell": {"K": 4, "O": 64, "Si": 28, "Ti": 3}, "density_g_per_cm3": 2.336, "youngs_modulus_gpa": 63.317, "mean_coordination": 4.514, "mean_bond_length_angstrom": 1.926, "formation_energy_ev_per_atom": -2.973, "static_dielectric_constant": 4.915, "refractive_index": 1.518, "bulk_modulus_gpa": 34.168, "shear_modulus_gpa": 26.578, "electronic_dielectric_constant": 2.271, "hse06_gap_between_levels_at_gamma_ev": 4.271, "failures": [], "structure_from_the_learned_potential": {"cubic_cell_side_angstrom": 11.478, "positions_angstrom": {"K": [[6.137, 2.017, 11.176], [1.047, 11.144, 10.106], [1.903, 3.996, 4.418], [10.367, 2.924, 5.341]], "O": [[5.355, 8.641, 8.652], [3.887, 9.83, 10.477], [2.533, 8.895, 5.26], [3.206, 2.432, 11.086], [3.961, 2.639, 2.118], [1.621, 10.954, 3.799], [6.374, 8.213, 6.287], [3.235, 6.448, 4.414], [10.177, 10.102, 7.565], [10.577, 7.321, 7.313], [4.159, 0.315, 0.739], [1.963, 4.755, 11.043], [4.691, 4.6, 3.494], [5.411, 2.544, 4.56], [10.322, 0.045, 5.422], [8.682, 2.543, 2.554], [1.604, 7.95, 2.99], [3.194, 10.131, 8.056], [3.992, 9.837, 3.408], [5.567, 1.774, 7.127], [0.382, 2.191, 3.492], [5.372, 11.315, 8.951], [3.555, 3.203, 6.379], [7.992, 8.321, 8.459], [2.56, 3.549, 8.816], [8.625, 1.763, 6.761], [11.153, 8.975, 5.381], [8.076, 0.284, 1.398], [10.75, 8.626, 9.92], [0.057, 8.846, 1.045], [1.003, 6.778, 5.424], [5.937, 4.299, 6.45], [8.387, 9.605, 5.278], [0.195, 5.475, 1.344], [2.575, 1.189, 7.819], [7.869, 0.607, 4.134], [7.724, 3.873, 8.332], [8.258, 5.607, 6.486], [10.144, 4.109, 11.161], [4.76, 7.269, 2.564], [1.782, 1.148, 1.355], [7.393, 1.376, 8.983], [9.807, 2.528, 9.08], [7.665, 7.113, 4.35], [0.959, 3.085, 6.685], [2.513, 9.712, 1.123], [6.403, 6.267, 8.148], [9.846, 6.974, 0.189], [1.048, 10.812, 6.804], [5.214, 9.423, 1.238], [3.427, 11.27, 5.672], [6.382, 9.13, 3.677], [9.005, 5.105, 1.737], [0.637, 2.524, 10.392], [9.432, 9.923, 0.173], [6.584, 4.032, 2.194], [10.002, 1.22, 11.286], [10.639, 11.421, 2.0], [6.165, 1.665, 2.403], [1.965, 7.242, 0.439], [2.798, 5.421, 2.025], [7.079, 11.085, 6.945], [10.09, 6.458, 4.854], [8.374, 4.558, 4.147]], "Si": [[5.347, 3.091, 2.981], [5.109, 8.858, 2.759], [7.224, 8.567, 4.937], [8.44, 2.395, 8.22], [10.335, 8.548, 0.008], [7.047, 4.99, 7.375], [11.031, 7.401, 5.758], [3.26, 1.653, 1.054], [2.076, 3.319, 10.316], [1.561, 8.449, 1.449], [7.677, 1.236, 2.664], [2.892, 10.287, 4.486], [10.177, 5.423, 0.691], [1.739, 5.688, 0.842], [10.492, 2.619, 10.538], [2.082, 7.555, 4.512], [9.562, 11.444, 0.835], [4.501, 9.955, 8.994], [11.097, 10.375, 6.214], [2.31, 2.786, 7.378], [6.362, 0.628, 7.933], [8.132, 4.071, 2.614], [5.122, 2.94, 6.092], [8.564, 5.939, 4.943], [2.581, 11.255, 7.057], [3.97, 5.93, 3.061], [6.535, 7.871, 7.864], [3.97, 10.198, 0.561]], "Ti": [[8.446, 11.47, 5.702], [9.78, 8.553, 8.368], [0.659, 0.714, 2.777]]}}, "structure_relaxed_by_dft": {"cubic_cell_side_angstrom": 11.447, "positions_angstrom": {"K": [[6.131, 2.005, 11.146], [1.062, 11.107, 10.07], [1.902, 3.992, 4.404], [10.316, 2.944, 5.318]], "O": [[5.325, 8.608, 8.638], [3.855, 9.802, 10.456], [2.547, 8.889, 5.271], [3.208, 2.417, 11.038], [3.926, 2.64, 2.116], [1.628, 10.945, 3.798], [6.355, 8.189, 6.269], [3.263, 6.448, 4.432], [10.153, 10.079, 7.545], [10.535, 7.309, 7.286], [4.147, 0.319, 0.744], [1.972, 4.736, 11.037], [4.693, 4.584, 3.508], [5.385, 2.505, 4.544], [10.294, 0.056, 5.393], [8.648, 2.525, 2.531], [1.604, 7.933, 3.009], [3.168, 10.101, 8.035], [3.991, 9.817, 3.402], [5.545, 1.765, 7.115], [0.366, 2.197, 3.477], [5.346, 11.279, 8.93], [3.533, 3.187, 6.349], [7.969, 8.305, 8.44], [2.555, 3.572, 8.78], [8.59, 1.751, 6.727], [11.137, 8.955, 5.349], [8.036, 0.274, 1.37], [10.764, 8.597, 9.89], [0.045, 8.821, 1.066], [1.012, 6.756, 5.426], [5.921, 4.281, 6.42], [8.4, 9.565, 5.275], [0.195, 5.453, 1.362], [2.568, 1.198, 7.822], [7.835, 0.583, 4.106], [7.704, 3.856, 8.309], [8.237, 5.594, 6.464], [10.124, 4.093, 11.124], [4.772, 7.254, 2.565], [1.756, 1.152, 1.344], [7.382, 1.352, 8.959], [9.791, 2.512, 9.041], [7.637, 7.095, 4.326], [0.934, 3.062, 6.666], [2.502, 9.695, 1.143], [6.379, 6.244, 8.132], [9.825, 6.948, 0.172], [1.049, 10.802, 6.768], [5.211, 9.403, 1.23], [3.438, 11.273, 5.665], [6.384, 9.134, 3.671], [8.973, 5.088, 1.725], [0.647, 2.514, 10.346], [9.404, 9.895, 0.145], [6.55, 4.016, 2.168], [9.982, 1.213, 11.249], [10.591, 11.384, 2.003], [6.127, 1.649, 2.382], [1.959, 7.227, 0.454], [2.793, 5.417, 2.052], [7.053, 11.032, 6.92], [10.064, 6.442, 4.823], [8.333, 4.536, 4.129]], "Si": [[5.32, 3.073, 2.971], [5.114, 8.844, 2.753], [7.216, 8.55, 4.926], [8.419, 2.379, 8.193], [10.315, 8.522, 0.004], [7.025, 4.974, 7.351], [11.005, 7.383, 5.736], [3.239, 1.651, 1.045], [2.081, 3.317, 10.28], [1.551, 8.433, 1.468], [7.64, 1.219, 2.64], [2.901, 10.28, 4.486], [10.153, 5.403, 0.687], [1.74, 5.674, 0.862], [10.473, 2.607, 10.5], [2.096, 7.543, 4.528], [9.53, 11.408, 0.82], [4.47, 9.92, 8.976], [11.067, 10.353, 6.189], [2.293, 2.784, 7.358], [6.341, 0.613, 7.911], [8.097, 4.054, 2.593], [5.1, 2.923, 6.07], [8.538, 5.92, 4.918], [2.576, 11.241, 7.043], [3.981, 5.919, 3.075], [6.513, 7.85, 7.848], [3.953, 10.172, 0.568]], "Ti": [[8.422, 11.436, 5.68], [9.759, 8.531, 8.359], [0.643, 0.71, 2.774]]}}, "run_times": ["melt and quench on the learned potential PET-MAD-S 1.6 (with VASP's single points, to correct its pressure), 6 runs (99 to 102 atoms): 6,884 to 8,413 s each on 4 vCPUs (AMD EPYC).", "r²SCAN+rVV10 relaxation in VASP, 6 runs (99 to 102 atoms): 276 to 1,702 s each on 16 vCPUs (AMD EPYC, Intel Xeon).", "r²SCAN response to a field in VASP, 4 runs (99 to 102 atoms): 1,676 to 3,079 s each on 16 vCPUs (AMD EPYC).", "r²SCAN+rVV10 force constants in VASP, 4 runs (99 to 102 atoms): 625 to 1,249 s each on 16 vCPUs (AMD EPYC, Intel Xeon).", "r²SCAN+rVV10 elastic constants in VASP, 6 runs (99 to 102 atoms): 979 to 2,275 s each on 16 vCPUs (AMD EPYC, Intel Xeon).", "HSE06 levels in VASP, 4 runs (99 to 102 atoms): 159 to 262 s each on 16 vCPUs (AMD EPYC).", "r²SCAN optical spectrum in VASP, 4 runs (99 to 102 atoms): 933 to 1,387 s each on 16 vCPUs (AMD EPYC).", "r²SCAN response to a field in VASP (again, by damped steps, as the Born charges had missed their sum rule) (99 atoms): 2,478 s on 16 vCPUs (AMD EPYC)."]}